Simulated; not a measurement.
{"formula": "K2Th2PuTe6", "space_group": "C2/m", "property": "plasma frequency and Fermi velocity", "method": {"name": "r²SCAN+rVV10", "program": "The DFT code and BoltzTraP2 26.3.1", "known_error": "In our tests on 28 metals, its plasma frequencies missed the measured ones by 13% in the median and were mostly too high, most of all in the magnets Fe and FeSn, at 1.7 and 2.6 times the measured."}, "notes": ["BoltzTraP2 interpolated the bands from 398 irreducible k-points. The sums over the Fermi surface are at 300 K, without spin–orbit coupling. The plasma frequency is Drude's, unscreened. All electrons are taken to have one mean free path λ, which isn't calculated. Correlations that make electrons heavier are left out.", "In reality an actinide's 5f bands are much changed by spin–orbit coupling and by correlation, which are left out, so these figures are only a rough guide wherever those bands reach the Fermi level.", "These are the figures of the magnetic order that is given, and can change much with that order.", "The remaining notes are on the crystal's structure and ground state.", "A partly filled 5f shell has several states in r²SCAN, and a calculation can end in one that is up to 0.1 eV per atom above the lowest, with another gap and another ranking of the magnetic orders. In our tests, r²SCAN's volumes for metals with moments on plutonium ran from 6% too small to 10% too large.", "The ground state's moments on plutonium are the spins alone, without the orbital moments that spin–orbit coupling brings. The real moments on plutonium, and their order, may be quite different, and in many such metals they vanish.", "DFT can miss strong correlation in the 5f bands of plutonium, so the real states at the Fermi level may be quite different.", "r²SCAN+rVV10 can give a metal moments that are too large, or that the real one lacks, and can choose the wrong order."], "caution": "The crystal's structure or ground state is in some doubt; see the notes after the results.", "structure": {"cell": {"a": 7.85, "b": 13.609, "c": 8.572, "beta": 107.51}, "sites": [["K", "4g", 0, 0.1643, 0], ["Th", "4h", 0, 0.3327, 0.5], ["Pu", "2c", 0, 0, 0.5], ["Te", "4i", 0.2705, 0, 0.2824], ["Te", "8j", 0.2424, 0.1684, 0.718]], "relaxed_in": "r²SCAN+rVV10", "starting_structure": "a calculated one from the Alexandria database"}, "values": {"plasma_frequency_eV": 0.65, "rms_fermi_velocity_1e5_m_per_s": 1.13, "resistivity_times_mean_free_path_1e-16_ohm_m2": 184, "lowest_plasma_frequency_eV": 0.46, "highest_plasma_frequency_eV": 0.76, "resistivity_times_mean_free_path_along_best_axis_1e-16_ohm_m2": 134, "resistivity_times_mean_free_path_along_worst_axis_1e-16_ohm_m2": 337, "spin_polarisation_of_current_percent": 96}, "ground_state": {"method": "r²SCAN+rVV10", "program": "dft", "energy_above_hull_meV_per_atom": 44, "magnetic_order": "ferromagnetic", "kind_of_order_is_decided_in_this_method": false}, "notes_on_the_results": {"notes": ["The plasma frequency is 0.76 eV at 3° from a, 0.70 along b and 0.46 at 3° from the normal to the ab plane, with a root mean square of 0.65.", "The resistivity times λ is 134 × 10⁻¹⁶ Ω m² at 3° from a, 170 along b and 337 at 3° from the normal to the ab plane, with a harmonic mean of 184.", "The mean plasma frequency is 0.64 eV for the majority spin and 0.09 eV for the minority spin, which add in squares. In these sums the two spins have 0.50 and 0.01 states per eV and atom, with root-mean-square velocities of 1.13 and 1.39 × 10⁵ m/s. With one relaxation time, the current's spin polarisation is 96%, in favour of the majority spin.", "The remaining notes are on the crystal's structure and ground state.", "The magnetic order is undecided, since the lowest states are too close to rank with confidence."]}, "run_times": {"this_property": ["r²SCAN+rVV10 single point with band energies, 5 runs (11 atoms, 240 k-points, spin-polarised): from 93 s (bands at 55 k-points) to 9.2 min (bands at 320 k-points) on 16 vCPUs, summing to 26 min.", "BoltzTraP2, band interpolation and Boltzmann transport, 3 runs (11 atoms, 9 bands): from 2 s (55 irreducible k-points) to 3 s (398 irreducible k-points) on 4 vCPUs (Intel Xeon), summing to 7 s.", "Together these used 7.0 vCPU-hours."]}}